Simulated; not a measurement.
{"formula": "Cs2PdH2", "space_group": "I4/mmm", "property": "effective masses", "method": {"name": "r²SCAN+rVV10 without spin–orbit coupling or phonons, as the bare bands' conductivity masses, averaged over each edge's carriers at 300 K", "program": "The DFT code and BoltzTraP2 26.3.1", "known_error": "In our tests against HSE06 with spin–orbit coupling, r²SCAN's mean masses were 8% off for the electrons of 12 semiconductors and 13% off for the holes of nine, which were mostly too light."}, "notes": ["A carrier's mass is the harmonic mean over directions.", "The distance to the next band is the least at one k-point, among the states within 0.1 eV of the edge.", "Coordinates of k are in the reciprocal axes of the conventional cell.", "The remaining notes are on the crystal's structure and ground state.", "The gap in r²SCAN+rVV10 is typically 20 to 30% too narrow, by our tests."], "caution": "Some of these results are doubtful; see the notes after them.", "values": {"electron_mass_mₑ": 0.4, "electron_masses_by_direction_mₑ": {"in the ab plane": 0.34, "along c": 0.59}, "electron_density_of_states_mass_mₑ": 1.0, "effective_density_of_conduction_states_at_300_K_per_cm3": 2.6e+19, "conduction_bottom_at": "near k = (0.46, 0, 0)", "distance_to_the_next_conduction_band_eV": 1.26, "hole_mass_mₑ": 2.0, "hole_masses_by_direction_mₑ": {"in the ab plane": 1.4, "along c": 40}, "hole_density_of_states_mass_mₑ": 11, "effective_density_of_valence_states_at_300_K_per_cm3": 9.1e+20, "valence_top_at": "zone-boundary point k = (0.5, 0, 0.5)", "distance_to_the_next_valence_band_eV": 0.43}, "structure": {"cell": {"a": 4.422, "c": 13.177}, "sites": [["Cs", "4e", 0, 0, 0.3606], ["Pd", "2a", 0, 0, 0], ["H", "4e", 0, 0, 0.1279]], "relaxed_in": "r²SCAN+rVV10", "starting_structure": "a calculated one, made by putting other elements into a structure from the Materials Project or the Crystallography Open Database and relaxing it with the learned potential PET-OMat"}, "ground_state": {"method": "r²SCAN+rVV10", "program": "dft", "energy_above_hull_meV_per_atom": 0, "magnetic_order": "none"}, "notes_on_the_results": {"notes": ["HSE06 puts the valence top at zone-boundary point k = (0.5, 0.5, 0.5), so the holes' masses may differ from these."]}, "run_times": {"this_property": ["r²SCAN+rVV10 single point with band energies, 3 runs (5 atoms, 75 k-points): from 9 s (bands at 48 k-points) to 12 s (bands at 162 k-points) on 4 vCPUs (Intel Xeon), summing to 30 s.", "r²SCAN+rVV10 single point with band energies, 3 runs (5 atoms, 75 k-points): from 3 s (bands at 252 k-points) to 10 s (bands at 320 k-points) on 16 vCPUs, summing to 20 s.", "BoltzTraP2, band interpolation and Boltzmann transport (5 atoms, 3 bands, 625 irreducible k-points): 20 s on 4 vCPUs (AMD EPYC).", "Together these used 8.7 vCPU-minutes."]}}